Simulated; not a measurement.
{"formula": "Ni2Pt", "space_group": "P-1", "property": "band gap", "method": {"name": "HSE06, without phonons or spin–orbit coupling", "program": "dft", "known_error": "In our tests HSE06 closed several narrow gaps, of up to 0.3 eV, and an optical one of 0.75 eV. A zero can also be false where the real crystal has a lower symmetry."}, "notes": ["The remaining notes are on the crystal's structure and ground state.", "r²SCAN can give a metal moments that are too large, or that the real one lacks, and can choose the wrong order."], "structure": {"cell": {"a": 4.492, "b": 5.178, "c": 6.873, "alpha": 78.66, "beta": 77.57, "gamma": 73.13}, "sites": [["Ni", "2i", 0.2405, 0.0777, 0.4209], ["Ni", "2i", 0.2427, 0.9166, 0.0868], ["Ni", "2i", 0.2472, 0.5872, 0.4207], ["Ni", "2i", 0.2504, 0.7503, 0.7389], ["Pt", "2i", 0.2554, 0.404, 0.0954], ["Pt", "2i", 0.261, 0.2386, 0.7402]], "relaxed_in": "r²SCAN", "starting_structure": "a calculated one from the Alexandria database"}, "values": {"band_gap_eV": 0.0}, "ground_state": {"method": "r²SCAN", "program": "dft", "energy_above_hull_meV_per_atom": 27, "band_gap_eV": 0.0, "band_gap_with_spin_orbit_eV": 0.0, "magnetic_order": "ferromagnetic"}, "notes_on_the_results": {"notes": ["Neither spin has a gap at the Fermi level in HSE06.", "HSE06's result is from a start with a U on the d or f orbitals (but none in the result), which ends 6 meV per atom below the usual start, with no atom moved.", "The remaining notes are on the crystal's structure and ground state.", "Another structure of this formula, one from Alexandria in space group Cmcm, lies 20 meV per atom below the crystal."]}, "run_times": {"this_property": ["HSE06 single point with band energies, 2 runs (12 atoms, 108 k-points, bands at 15 k-points, spin-polarised): 3.6 to 5.9 min each on 16 vCPUs (Intel Xeon).", "HSE06 single point (12 atoms, 108 k-points, spin-polarised): 5.1 min on 16 vCPUs (Intel Xeon).", "Together these used 3.9 vCPU-hours."]}}